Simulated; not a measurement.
{"material": "amorphous ZrO₂", "defect": "interstitial Cl", "method": "These results are calculated by density functional theory, in the hybrid HSE06 unless a key names another functional. The film is modelled by 6 periodic cells, with no surface, which were chosen from 12 for a low energy and a wide gap. First the learned potential PET-MAD-S 1.6 quenched them from the melt at about 70 K/ps, with springs to keep hot anions from pairing. r²SCAN then aged each by keeping whichever of over 100 local disturbances lowered it, and r²SCAN+rVV10 relaxed it to zero stress. Plain r²SCAN then relaxed its atoms once more. Each site is a random hollow of a cell. The film only relaxes about the defect, and isn't melted or annealed with it, so an impurity that was there during growth may be bonded otherwise. The search can move the defect by a bond or more, and to another place at each charge. Our plane-wave PAW DFT code relaxed each charge at fixed volume and spin, first in r²SCAN (500 eV) from distorted starts and from the neighbouring charges' structures, and then in HSE06 (450 eV) from the best of those, at Γ. Spin–orbit coupling and zero-point motion are left out. Charged cells have Kumagai and Oba's correction, and vertical levels that of Gake et al., both in our own code, with the film's dielectric constants from perturbation theory in r²SCAN, at Γ in one to three of its cells.", "known_error": "In our tests, mostly on vacancies, H and main-group guests in oxides and nitrides, a site's thermodynamic level in HSE06 moved by 0.05 eV in VASP at the same structures (root mean square), by 0.2 in a cell four times as large, and by 0.2 with 60% more starts, which moved a mean of six sites by 0.1. Most hardly moved, and a few by 1 eV or more. Those starts moved HSE06's vertical levels by 0.4 eV, and formation energies in both HSE06 and r²SCAN by 0.2, apart from two sites in Si₃N₄. Where we compared them, HSE06's gaps of such cells lay from about 1.5 eV under measured ones (SiO₂ and AlN) to about 1 over (Nb₂O₅), so whether a level near an edge is in a real film's gap isn't settled.", "check_against_measurements": "In HSE06, eleven vertical levels in amorphous oxides were 0.9 eV from measured absorption, photoemission and detrapping energies (root mean square), which misses our bar of 0.6, though an absorption also has the attraction that these leave out. The error in a change was 1.2 eV, against 2.1 for predicting none. HSE06's thermodynamic levels in two silicate glasses failed against redox potentials in melts: under 80% of pairs were in order, and changes were worse than predicting none. A melt compensates each charge and these cells don't, and the errors follow the defect's charge, by about 1 eV for each unit.", "definitions": "A level is the Fermi level at which two relaxed charges are equal in energy, whatever barrier lies between them. A vertical level keeps the atoms of its first charge, and has no attraction between electron and hole. Each method's edges are its own highest filled and lowest empty levels of the same cell with nothing added. They can be tail states, and they and the film's own traps can lie on the miscoordinated atoms that a fast quench leaves. U is the level at which a charge gains an electron less that at which it loses one. It is given only at sites where every carrier is on or beside the defect, so its mean needn't be the difference of the mean levels. A carrier counts as spread if under about half of it lies in a sphere of 15 atoms' volume. So small a cell can't hold a shallow, hydrogen-like state. A state with no unpaired electron is spin-restricted. Each method has its own state of each charge, which is the lowest that it found, except that one with a spread carrier has to be 0.7 eV lower to count, and one with a carrier trapped elsewhere 0.5 eV. Charges that weren't tried can be lower, as the film itself can trap further carriers. A bond is any contact within 0.45 Å of the covalent radii's sum that no third atom bridges at over 80°. Formation energies have the Fermi level at the method's own valence edge, and exchange atoms with Cl₂ molecules. They leave out what the glass itself gained, where undoing the defect shows a gain. An atom's spin or share is that in its Voronoi cell.", "charges_tried": ["+1", "0", "−1"], "site": "1 of 6", "place_angstrom": [1.61, 6.93, 4.27], "the_host_cells_atoms_by_number_of_bonds_in_r2scan": {"O": {"2": 1, "3": 48, "4": 23}, "Zr": {"5": 1, "6": 12, "7": 23}}, "structure_before_relaxing_made_from_the_r2scan_host": {"lattice_angstrom": [[10.781, -0.243, 0.271], [-0.239, 11.402, 0.036], [0.272, 0.034, 10.858]], "positions_angstrom": {"O1": [11.08, 0.84, 10.55], "O2": [0.97, 1.37, 7.25], "O3": [10.12, 6.13, 8.56], "O4": [5.57, 4.63, 1.1], "O5": [1.54, 9.35, 1.35], "O6": [9.0, 8.12, 9.72], "O7": [5.75, 11.24, 7.45], "O8": [2.54, 5.81, 5.42], "O9": [9.94, 6.13, 0.72], "O10": [10.01, 3.56, 1.99], "O11": [0.52, 10.02, 9.43], "O12": [8.1, 4.27, 5.64], "O13": [11.04, 8.69, 3.85], "O14": [5.45, 4.95, 3.89], "O15": [10.36, 9.97, 7.36], "O16": [4.99, 7.62, 0.93], "O17": [-0.52, 7.84, 6.15], "O18": [5.62, 1.86, 1.36], "O19": [8.41, 4.07, 10.84], "O20": [6.07, 11.73, 3.92], "O21": [2.15, 5.17, 8.2], "O22": [10.06, 2.67, 4.63], "O23": [7.68, 6.67, 6.72], "O24": [0.89, 3.88, 10.21], "O25": [4.41, 1.62, 6.08], "O26": [2.54, 5.73, 0.32], "O27": [3.29, 10.88, 4.7], "O28": [9.12, -0.2, 4.6], "O29": [1.23, 0.35, 2.14], "O30": [2.76, -0.11, 10.47], "O31": [3.28, 3.02, 0.6], "O32": [5.83, 7.79, 3.59], "O33": [5.27, 1.02, 9.83], "O34": [-0.43, 5.56, 4.37], "O35": [0.93, 6.89, 2.11], "O36": [8.14, 5.87, 2.97], "O37": [4.39, 6.22, 8.71], "O38": [1.71, 8.08, 8.19], "O39": [9.53, 9.22, 1.45], "O40": [6.79, 6.54, 9.44], "O41": [3.18, 8.34, 5.77], "O42": [7.19, 1.91, 5.92], "O43": [7.02, 2.24, 8.62], "O44": [8.09, 4.61, 8.17], "O45": [1.83, 4.36, 2.76], "O46": [7.95, 9.43, 6.35], "O47": [5.34, 3.95, 9.29], "O48": [3.11, 2.7, 8.68], "O49": [8.62, 0.52, 7.54], "O50": [9.14, 12.41, 2.06], "O51": [3.34, 8.42, 10.37], "O52": [5.46, 3.86, 6.73], "O53": [7.6, 7.27, 0.99], "O54": [1.35, 13.51, 4.16], "O55": [4.26, 8.84, 8.1], "O56": [7.71, 1.47, 0.09], "O57": [8.6, 8.17, 4.15], "O58": [2.2, 3.26, 6.22], "O59": [4.01, -0.4, 2.04], "O60": [6.9, -1.09, 1.78], "O61": [2.76, 11.06, 7.49], "O62": [4.19, 2.66, 3.62], "O63": [8.66, 10.75, 9.94], "O64": [9.89, 2.33, 8.91], "O65": [3.8, 6.16, 2.57], "O66": [6.35, 9.64, 9.93], "O67": [5.17, 6.74, 6.21], "O68": [7.3, 2.79, 3.3], "O69": [0.91, -0.24, 4.74], "O70": [3.38, 8.62, 3.16], "O71": [10.54, 3.9, 6.92], "O72": [5.75, 9.67, 5.21], "Zr73": [6.19, 6.28, 2.16], "Zr74": [4.95, 2.17, 7.93], "Zr75": [7.76, 9.18, 0.33], "Zr76": [7.16, 0.15, 9.12], "Zr77": [3.02, 6.83, 7.28], "Zr78": [8.75, 6.02, 10.06], "Zr79": [9.77, 7.43, 2.54], "Zr80": [0.27, 10.77, 0.55], "Zr81": [10.62, 0.96, 3.77], "Zr82": [2.57, 9.82, 9.11], "Zr83": [2.13, -1.22, 3.24], "Zr84": [5.73, 3.05, 4.8], "Zr85": [5.13, 9.99, 3.16], "Zr86": [10.4, 0.12, 8.64], "Zr87": [6.22, 5.5, 7.68], "Zr88": [3.86, 4.08, 2.33], "Zr89": [1.07, 3.33, 8.03], "Zr90": [9.64, 2.4, 0.26], "Zr91": [5.27, 7.92, 9.79], "Zr92": [7.38, -0.11, 5.74], "Zr93": [3.96, 6.89, 4.46], "Zr94": [7.01, 7.96, 5.35], "Zr95": [8.51, 2.8, 7.26], "Zr96": [2.76, 7.63, 1.37], "Zr97": [10.51, 8.19, 8.39], "Zr98": [3.4, 4.5, 9.7], "Zr99": [1.14, 4.1, 4.72], "Zr100": [0.68, 5.1, 1.08], "Zr101": [4.07, 1.07, 11.47], "Zr102": [4.12, 10.05, 6.43], "Zr103": [8.82, 4.11, 3.72], "Zr104": [6.63, 3.13, 10.69], "Zr105": [2.4, 1.22, 5.74], "Zr106": [7.3, 1.0, 2.21], "Zr107": [9.49, 5.68, 6.56], "Zr108": [9.9, 9.42, 5.4], "Cl109": [1.61, 6.93, 4.27]}}, "gap_in_hse06_ev": 5.28, "gap_in_r2scan_ev": 4.11, "levels": [{"charges": "+1/0", "above_valence_edge_in_hse06_ev": 2.39, "below_conduction_edge_in_hse06_ev": 2.89, "above_valence_edge_in_r2scan_ev": 1.37}, {"charges": "0/−1", "above_valence_edge_in_hse06_ev": 1.08, "below_conduction_edge_in_hse06_ev": 4.2, "above_valence_edge_in_r2scan_ev": 0.42}, {"charges": "+1/−1", "above_valence_edge_in_hse06_ev": 1.73, "below_conduction_edge_in_hse06_ev": 3.55, "above_valence_edge_in_r2scan_ev": 0.9}], "vertical_levels": [{"from_charge": "0", "to_charge": "−1", "above_valence_edge_in_hse06_ev": 2.53, "below_conduction_edge_in_hse06_ev": 2.75}], "u_by_charge_in_hse06_ev": {"0": -1.31}, "states_in_hse06": [{"charge": "+1", "unpaired_electrons": 0, "carriers": "on or beside the defect", "lowest_of_the_charges_tried_at_fermi_levels": "below 1.73 eV", "formation_energy_in_hse06_ev": -0.45, "formation_energy_in_r2scan_ev": 0.19, "correction_included_in_hse06_ev": 0.2, "bonds_of_the_added_Cl": "O at 1.66, Zr at 2.58 Å", "new_bonds_between_anions": ["O41–Cl109 at 1.66 Å"], "unpaired_electrons_tried_in_either_method": [0, 2], "starts": {"HSE06": 1, "r²SCAN": 22}, "largest_force_ev_per_angstrom": 0.05, "relaxed_positions_of_atoms_that_moved_over_0.15_angstrom": {"O13": [10.91, 8.78, 3.74], "O14": [5.84, 5.42, 4.15], "O17": [-0.75, 7.84, 6.14], "O25": [4.22, 1.21, 6.39], "O26": [2.61, 5.59, 0.42], "O36": [8.31, 5.87, 2.9], "O38": [1.67, 7.96, 8.09], "O51": [3.3, 8.27, 10.34], "O55": [4.3, 9.01, 8.13], "O61": [2.43, 10.75, 7.34], "O62": [4.38, 3.11, 3.81], "O65": [3.9, 6.05, 2.62], "O67": [5.06, 6.8, 6.34], "Zr77": [3.03, 6.68, 7.3], "Zr82": [2.53, 9.67, 9.03], "Zr84": [6.05, 3.45, 4.8], "Zr88": [3.77, 4.02, 2.22], "Zr93": [4.13, 6.79, 4.46], "Zr102": [4.2, 10.4, 6.52], "Zr103": [8.97, 4.13, 3.66], "Cl109": [1.71, 8.43, 5.1]}}, {"charge": "0", "unpaired_electrons": 1, "carriers": "on or beside the defect", "formation_energy_in_hse06_ev": 1.93, "formation_energy_in_r2scan_ev": 1.56, "bonds_of_the_added_Cl": "Zr at 2.56, Zr at 2.58 Å", "atoms_with_most_spin": [{"atom": "O41", "spin": 0.68, "from_the_added_atom_angstrom": 2.4, "bonds": "Zr at 2.16, Zr at 2.21, Zr at 2.23 Å"}, {"atom": "Cl109", "spin": 0.19}], "unpaired_electrons_tried_in_either_method": [1], "starts": {"HSE06": 1, "r²SCAN": 21}, "largest_force_ev_per_angstrom": 0.016, "relaxed_positions_of_atoms_that_moved_over_0.15_angstrom": {"O5": [1.7, 9.37, 1.45], "O6": [8.91, 8.07, 9.59], "O9": [9.89, 6.01, 0.51], "O13": [10.73, 10.26, 3.14], "O17": [-0.85, 7.89, 6.15], "O20": [6.28, 11.67, 3.95], "O22": [10.19, 2.7, 4.46], "O23": [7.51, 6.57, 6.48], "O27": [3.6, 10.79, 4.64], "O28": [9.36, 0.05, 4.82], "O29": [1.76, 0.7, 1.89], "O35": [0.75, 6.97, 1.95], "O38": [1.66, 8.08, 8.02], "O39": [9.55, 9.08, 1.18], "O41": [3.38, 8.34, 5.78], "O46": [8.16, 9.5, 6.19], "O57": [8.92, 8.29, 3.96], "O59": [4.17, -0.42, 2.04], "O67": [4.95, 6.67, 6.32], "O69": [1.23, -0.13, 4.83], "O70": [3.59, 8.62, 3.08], "O72": [5.92, 9.61, 5.26], "Zr78": [8.69, 5.95, 9.91], "Zr79": [9.54, 7.29, 2.17], "Zr80": [0.34, 10.74, 0.71], "Zr81": [10.88, 0.93, 3.66], "Zr83": [2.39, -1.02, 3.16], "Zr85": [5.25, 9.93, 3.24], "Zr92": [7.53, -0.06, 5.74], "Zr93": [4.08, 6.79, 4.44], "Zr94": [7.35, 8.02, 5.17], "Zr102": [4.31, 10.22, 6.48], "Zr108": [10.07, 9.62, 5.29], "Cl109": [1.29, 8.35, 4.54]}}, {"charge": "−1", "unpaired_electrons": 0, "lowest_of_the_charges_tried_at_fermi_levels": "above 1.73 eV", "formation_energy_in_hse06_ev": 3.01, "formation_energy_in_r2scan_ev": 1.98, "correction_included_in_hse06_ev": -0.1, "bonds_of_the_added_Cl": "Zr at 2.49, Zr at 2.55 Å", "unpaired_electrons_tried_in_either_method": [0], "starts": {"HSE06": 1, "r²SCAN": 11}, "largest_force_ev_per_angstrom": 0.011, "relaxed_positions_of_atoms_that_moved_over_0.15_angstrom": {"O5": [1.69, 9.39, 1.43], "O6": [8.92, 8.06, 9.6], "O9": [9.85, 5.99, 0.53], "O13": [10.68, 10.31, 3.1], "O17": [-0.81, 7.9, 6.16], "O20": [6.23, 11.68, 3.93], "O22": [10.17, 2.7, 4.48], "O23": [7.56, 6.58, 6.52], "O27": [3.53, 10.86, 4.67], "O28": [9.31, 0.03, 4.81], "O29": [1.76, 0.71, 1.89], "O35": [0.76, 6.96, 1.85], "O39": [9.55, 9.07, 1.17], "O41": [3.38, 8.33, 5.78], "O46": [8.12, 9.49, 6.21], "O57": [8.83, 8.3, 3.96], "O59": [4.16, -0.41, 2.04], "O67": [5.04, 6.59, 6.31], "O69": [1.18, -0.15, 4.83], "O70": [3.56, 8.66, 3.1], "O72": [5.9, 9.62, 5.23], "Zr78": [8.7, 5.94, 9.91], "Zr79": [9.53, 7.3, 2.19], "Zr80": [0.34, 10.76, 0.71], "Zr81": [10.85, 0.92, 3.67], "Zr83": [2.35, -1.03, 3.17], "Zr94": [7.29, 8.0, 5.19], "Zr101": [3.94, 1.05, 11.56], "Zr108": [10.03, 9.61, 5.29], "Cl109": [1.05, 8.31, 4.26]}}]}